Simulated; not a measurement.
{"formula": "CuSnF6", "space_group": "C2/c", "property": "phonon spectrum", "method": {"name": "harmonic phonons by finite displacements in r²SCAN", "program": "The DFT code for the forces and phonopy 4.13 for the interpolation, with our own scripts for the force constants and sums", "known_error": "In our tests of r²SCAN on magnetic insulators, mostly with a U, the highest optical frequency at Γ, without any longitudinal shift, was typically 1% from the measured one and at worst 35% (17 crystals), and the entropy, which lacks the spins' part, up to 22% too low (4)."}, "notes": ["The force constants are from frozen waves at 8 distinct wavevectors, on a superlattice that is at least 10 Å across.", "In its magnetic state the force constants repeat in a cell 2 times the primitive one, in which modes are counted.", "The LO–TO splitting is from Born charges and ε∞ found by perturbation theory with PBEsol+U, on the crystal as relaxed in PBEsol+U, with a U of 7 eV on Cu, so the longitudinal modes and the highest frequency are less sure than the rest.", "The modes are counted in a larger cell than the crystal's primitive one, and each wave holds several of the crystal's own. So Γ, the zone's boundary and a wave that doubles the cell are here the larger cell's, and no frequency counts as the crystal's value at one of those.", "The sums over the modes are given whether or not the crystal survives to each temperature, and leave out anharmonicity, thermal expansion and the spins' part.", "An instability between the calculated wavevectors could be missed, as could a weak one to a uniform strain.", "The Debye temperature is that of a Debye spectrum with the same mean frequency, and can lie far from the usual one, which rests on the sound waves.", "Wavevectors q are in the reciprocal axes of the conventional cell.", "The values leave out spin–orbit coupling.", "The remaining notes are on the crystal's structure and ground state.", "r²SCAN can choose the wrong magnetic order, or give one to a crystal that really has none."], "caution": "The crystal's structure or ground state is in some doubt; see the notes after the results.", "values": {"has_imaginary_modes": false, "highest_frequency_cm-1": 645, "dispersion_in_the_larger_cell_cm-1": {"(ζ, 0, 0)": {"ζ = 0": [0, 0, 0, 53, 66, 70, 76, 80, 86, 93, 99, 101, 106, 109, 112, 114, 120, "…", 604, 604, 619, 630, 638], "ζ = 1/4*": [32, 46, 59, 73, 74, 76, 80, 87, 91, 93, 98, 98, 103, 109, 112, "…", 599, 605, 617, 622, 623], "ζ = 1/2": [68, 68, 73, 73, 79, 79, 86, 86, 91, 91, 94, 95, 109, 110, 117, "…", 593, 602, 602, 618, 619]}, "(0, ζ, 0)": {"ζ = 0": [0, 0, 0, 53, 54, 66, 78, 80, 86, 93, 99, 101, 106, 109, 112, 114, 118, "…", 604, 604, 619, 630, 645], "ζ = 1/4*": [19, 22, 34, 48, 61, 66, 80, 81, 85, 85, 95, 96, 104, 104, 113, "…", 604, 604, 614, 631, 642], "ζ = 1/2": [36, 36, 44, 44, 64, 64, 82, 82, 84, 84, 89, 89, 102, 102, 116, 116, 124, 124, 129, 129, 132, 132, 141, 141, 145, 145, 158, 158, 164, 164, "…", 588, 588, 599, 599, 599, 599, 604, 604, 636, 636]}, "(0, 0, ζ)": {"ζ = 0": [0, 0, 0, 53, 54, 66, 76, 80, 86, 93, 99, 101, 106, 109, 112, 114, 118, "…", 604, 604, 630, 638, 642], "ζ = 1/4*": [20, 24, 41, 49, 58, 65, 74, 77, 94, 95, 96, 100, 110, 111, 112, "…", 604, 604, 626, 638, 641], "ζ = 1/2": [37, 37, 46, 46, 69, 69, 80, 80, 92, 92, 93, 93, 109, 109, 115, 115, 118, 118, 120, 120, 126, 126, 133, 133, 143, 143, 162, 162, 169, 169, "…", 562, 562, 593, 593, 604, 604, 615, 615, 639, 639]}}, "density_of_states": {"bin_width_cm-1": 40, "percent_of_modes": [1, 6, 11, 11, 12, 10, 8, 8, 5, 4, 2, 2, 6, 5, 5, 5, 0]}, "mean_frequency_cm-1": 283, "mean_frequency_by_element_cm-1": {"Cu": 206, "Sn": 216, "F": 306}, "debye_temperature_of_the_mean_frequency_K": 542, "widest_gap_cm-1": 0, "zero_point_energy_meV_per_atom": 52.6, "vibrational_free_energy_meV_per_atom": {"50 K": 52, "100 K": 50, "200 K": 37, "298 K": 16, "600 K": -88, "1000 K": -282}, "vibrational_entropy_J_per_K_mol_atoms": {"50 K": 2.1, "100 K": 7.1, "200 K": 16.9, "298 K": 24.6, "600 K": 40.3, "1000 K": 52.7}, "isochoric_heat_capacity_J_per_K_mol_atoms": {"50 K": 4.3, "100 K": 10.5, "200 K": 17.6, "298 K": 20.8, "600 K": 23.7, "1000 K": 24.5}, "isochoric_specific_heat_at_298_K_J_per_g_K": 0.562, "mean_on_site_force_constant_N_per_m": {"Cu": 216, "Sn": 540, "F": 137}, "rms_displacement_along_one_axis_at_298_K_Å": {"Cu": 0.097, "Sn": 0.086, "F": 0.12}, "rms_displacement_along_one_axis_at_0_K_Å": {"Cu": 0.044, "Sn": 0.035, "F": 0.065}, "rms_displacement_by_axis_at_298_K_Å": {"Cu": {"a": 0.109, "b": 0.092, "c": 0.089}, "Sn": {"a": 0.087, "b": 0.091, "c": 0.08}, "F": {"a": 0.119, "b": 0.119, "c": 0.122}}}, "structure": {"cell": {"a": 5.052, "b": 8.542, "c": 9.515, "beta": 94.5}, "sites": [["Cu", "4e", 0, 0.3278, 0.25], ["Sn", "4a", 0, 0, 0], ["F", "8f", 0.1371, 0.1676, 0.3775], ["F", "8f", 0.1607, 0.1538, 0.8835], ["F", "8f", 0.166, 0.4864, 0.3732]], "relaxed_in": "r²SCAN", "starting_structure": "a calculated one from the Alexandria database"}, "ground_state": {"method": "r²SCAN", "program": "dft", "energy_above_hull_meV_per_atom": 7, "magnetic_order": "ferromagnetic", "kind_of_order_is_decided_in_this_method": false}, "notes_on_the_results": {"notes": ["At Γ the optical modes are at 53, 54, 66, 76, 80, 86, 93, 99, 101, 106, 109, 112, 114, 118, 120, 122, 128, 130, 137, 142, 144, 145, 146, 160, 160, 161, 162, 162, 170, 171, 175, 181, 183, 195, 197, 205, 209, 211, 215, 222, 223, 225, 227, 230, 231, 233, 236, 246, 256, 260, 266, 269, 277, 277, 280, 287, 294, 300, 305, 310, 315, 322, 331, 349, 351, 358, 360, 367, 377, 395, 428, 454, 459, 477, 478, 485, 489, 494, 528, 531, 532, 538, 556, 560, 563, 580, 593, 596, 604, 604, 604, 630 and 638 cm⁻¹. That is without the field of a longitudinal wave, with which the highest is 645 cm⁻¹.", "On the zone's boundary, where a wave doubles the cell, the lowest mode at each point is 36 cm⁻¹ at q = (0, 1/2, 0), 37 cm⁻¹ at q = (0, 0, 1/2), 55 cm⁻¹ at q = (0, 1/2, 1/2), 55 cm⁻¹ at q = (1/2, 1/2, 0), 63 cm⁻¹ at q = (1/2, 0, −1/2), 64 cm⁻¹ at q = (1/2, 1/2, −1/2) and 68 cm⁻¹ at q = (1/2, 0, 0). The softest has 39% of its kinetic energy on Sn, 35% on F and 27% on Cu.", "The spectrum has no gap wider than 6 cm⁻¹.", "The forces are those of its calculated ferromagnetic order at 0 K.", "The dispersion's lines are in the reciprocal axes of the conventional cell, and run from Γ up to the wave that doubles the cell in which modes are counted, so each point also has the modes that are folded onto it. A point with * is interpolated, which is least sure for the lowest branches, and can make a real mode imaginary. At ζ = 0 the longitudinal modes have their shift for that direction. Only the lowest and the highest modes are listed, and … stands for the rest.", "The remaining notes are on the crystal's structure and ground state.", "The crystal's relaxation began in space group P-31c with 16 atoms in the primitive cell, and didn't keep that symmetry.", "The crystal lies 7 meV per atom above another structure of this formula, a measured one (COD 8103869) in space group P-1.", "The magnetic order is undecided, since the lowest states are too close to rank with confidence.", "The gap depends on the order: in r²SCAN and on the same k-points, another state, with opposed spins and no net moment, has a gap that is 0.18 eV wider.", "Without a U, the gap in r²SCAN of a compound with moments on an open d shell can be several times too narrow."]}, "run_times": {"this_property": ["r²SCAN single point, 217 runs (spin-polarised): from 31 s (32 atoms, 64 k-points) to 4.9 min (64 atoms, 32 k-points) on 16 vCPUs, summing to 5.4 h.", "PBEsol+U single point, 3 runs (spin-polarised): from 12 s (16 atoms, 180 k-points) to 40 s (64 atoms, 18 k-points) on 16 vCPUs, summing to 78 s.", "PBEsol+U search for the lowest filling of the orbitals (64 atoms, 6 k-points, spin-polarised, light settings): 14 min on 16 vCPUs (Intel Xeon).", "PBEsol+U relaxation, 2 runs (64 atoms, spin-polarised): 61 s (54 k-points, 2 steps) and 92 s (18 k-points, 8 steps) on 16 vCPUs.", "PBEsol+U single point with band energies, 2 runs (16 atoms, 180 k-points, spin-polarised): 10 s (bands at 10 k-points) and 18 s (bands at 79 k-points) on 16 vCPUs.", "PBEsol+U DFPT permittivity and Born charges with their ground state (16 atoms, 42 k-points, further k-points of its own for the field's response, spin-polarised): 80 s on 16 vCPUs (Intel Xeon).", "phonopy, phonon spectrum and thermal properties from given force constants (32 atoms): 9 s on 4 vCPUs (AMD EPYC).", "phonopy, phonon density of states from given force constants (32 atoms): 4 s on 4 vCPUs (AMD EPYC).", "phonopy, phonon dispersion from given force constants (32 atoms): 2 s on 4 vCPUs (AMD EPYC).", "Together these used 92 vCPU-hours."]}}